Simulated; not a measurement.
{"material": "amorphous SiO₂/largely crystalline HfO₂ with an oxide layer of W, at 3.6×10¹⁴ cations/cm²", "family": "thinner and thicker dipole layers between amorphous silica and largely crystalline hafnia", "design": {"dopant": "W", "codopant": null, "share": 50, "cations": 4}, "added_cations_1e14_per_cm2": {"W": 3.63}, "method": "Learned potentials made this structure. NEP89 quenched the two films, and PET-MAD relaxed them, and then, with every mass set to 25 u, melted the middle of the stack at 5000 K, held it at 3200 K for 4.5 ps, cooled it to 1400 K in 9 ps and then to 100 K, and relaxed it. r²SCAN at 500 eV (PAW, Γ point, dipole correction) then relaxed it for up to 12 steps, towards 0.12 eV/Å. Atoms tagged 0 stayed where the potentials put them, and those tagged 2 moved as one body. The undoped stacks' and crystalline oxides' values were calculated beforehand in the DFT code, with the same PAW files. A threshold shift is the vacuum step of a blank, which is the same stack with a layer of HfO₂, less this stack's. The blank's layer has as many cations as this one. What HSE06 adds to the blank is taken from a blank with eight. No cell was tested for whether bonds still join the silica to the hafnia.", "check_against_measurements": "At this dose the method failed its check. With La, Al and Y, mean shifts from the blank were 0.165 V off, where predicting no shift gives 0.166, though the three came out in the measured order. From the stack with no layer, which wasn't the check's zero, they were 0.05 V off. The measured values were interpolated or scaled from other doses, and the other elements and quantities are unchecked at this one. No measured shift was compared for W.", "limits": "There is no silicon channel, gate metal or fixed charge, and the layer was put at the interface by hand. The potentials have no explicit long-range electrostatics. PET-MAD's energies favour large dipoles more than r²SCAN's do, so it probably exaggerates differences between layers. The slab's free faces can set its gap. The melt's height is fixed by an assumed volume for each oxide, which the added thickness mostly repeats.", "note": "This is one small glass. Its step scatters from glass to glass by 0.6 to 1.2 V, depending on the layer, so only the mean of many is a prediction. A state's shares are as the DFT code divides it among the atoms, and another division would give other shares.", "zero_of_the_shifts": "The blank only adds HfO₂ to HfO₂, which should shift nothing, yet its vacuum step lies 0.21 ± 0.05 V from that of the stack with no layer, for an unknown cause. So the zero of these shifts is unsure by about that much, and those from the blank were mostly more negative than the measured ones. This layer's mean shift is negative from the blank and positive from the stack with no layer, so the calculation doesn't show which way it moves a threshold.", "threshold_shift_of_all_cells_V": {"mean": -0.189, "standard_error": 0.075, "cells": 126, "mean_from_the_stack_with_no_layer": 0.023}, "r2SCAN": {"vacuum_step_hafnia_less_silica_eV": -0.778, "slab_gap_eV": 2.517, "highest_filled_state_shares": {"Si": 0.0, "O": 0.95, "Hf": 0.04, "W": 0.0}, "lowest_empty_state_shares": {"Si": 0.03, "O": 0.36, "Hf": 0.0, "W": 0.61}, "threshold_shift_V": -0.766, "largest_force_left_eV_per_angstrom": 0.232, "dopants": {"W": {"effective_coordination_number": 4.63, "oxygen_bond_angstrom": 1.843, "share_of_its_oxygens_on_Si": 0.3, "share_of_its_oxygens_on_Hf": 0.6}}, "Si_O_Si_bridges": 44, "oxygens_on_one_Si": 8, "O_O_bonds": 0}, "structure_from_the_learned_potentials": {"cell_angstrom": [10.5, 10.5, 29.0], "elements": "Si O Si Si Si O O O O Si O O Si O O O O O Si O O Si O O Si Si O Si O Si O O O O Si O O Si O Si O O O Si Si O Si Si Si O Si O O O Si O O O O O O O O Si O O O O O Si O O O Hf Hf Hf Hf Hf Hf O Hf O Hf O O O O O Hf Hf O O O O Hf O O O Hf O O O O O Hf O O O O Hf Hf Hf Hf O O O O O O O O Hf O Hf O O O Hf O O O O Hf O O O O Hf O Hf O O Hf O W O O W W O O O O W O O O O O O", "tags": "1111011000111011111000110010011000100100011110010011110001100100001101111212212111112121222112222111121212112122121122111121122111221122222212221111111111111111", "positions_angstrom": [[9.885, 8.423, 11.902], [10.194, 9.984, 11.606], [6.988, 8.101, 12.06], [2.113, 6.951, 9.494], [8.864, 7.868, 6.511], [10.496, 1.962, 12.315], [1.186, 5.65, 9.795], [5.533, 2.681, 6.849], [7.373, 4.471, 6.209], [2.384, 2.802, 9.064], [2.846, 9.324, 12.678], [9.378, 4.118, 10.355], [5.061, 6.01, 11.757], [10.433, 10.126, 8.74], [3.895, 9.717, 10.238], [9.04, 1.288, 10.0], [9.637, 7.688, 10.428], [3.373, 1.778, 9.856], [8.23, 7.473, 9.591], [9.747, 3.645, 5.56], [7.304, 3.575, 8.653], [9.928, 2.061, 5.94], [6.465, 6.573, 12.404], [0.532, 7.903, 12.917], [4.35, 5.27, 8.969], [6.373, 3.944, 7.359], [2.065, 7.875, 10.792], [0.784, 9.171, 7.727], [3.167, 4.187, 8.849], [3.362, 4.32, 13.868], [0.531, 4.569, 12.13], [6.188, 0.344, 5.83], [8.029, 0.079, 7.675], [1.421, 7.861, 8.413], [0.448, 4.414, 10.531], [2.064, 2.247, 7.601], [4.922, 0.519, 8.182], [6.457, 0.513, 12.226], [10.311, 8.581, 6.59], [8.949, 4.845, 6.341], [3.718, 6.763, 9.048], [1.844, 4.829, 14.178], [8.476, 8.212, 12.688], [8.451, 4.586, 9.157], [4.513, 0.631, 9.767], [1.906, 10.106, 7.044], [2.13, 1.106, 6.468], [9.484, 0.929, 11.535], [5.07, 1.144, 6.682], [5.334, 5.141, 7.7], [3.367, 8.66, 11.324], [4.398, 7.463, 11.58], [5.719, 0.962, 10.837], [7.765, 5.938, 9.654], [7.746, 10.481, 6.07], [3.649, 1.097, 5.884], [9.071, 6.394, 5.836], [5.202, 5.189, 10.358], [6.023, 1.394, 13.545], [9.815, 1.931, 7.569], [0.899, 1.515, 5.469], [6.16, 9.431, 12.516], [9.45, 4.824, 7.898], [9.256, 0.728, 8.508], [8.181, 7.773, 7.996], [7.981, 8.925, 5.63], [4.155, 4.987, 12.618], [8.046, 0.822, 12.257], [8.751, 1.072, 5.352], [1.843, 8.503, 13.681], [7.114, 8.297, 10.425], [1.124, 3.051, 9.995], [10.293, 8.849, 17.962], [6.99, 9.121, 23.218], [3.597, 6.415, 15.998], [8.74, 6.537, 22.12], [5.238, 1.285, 22.117], [3.447, 4.952, 19.194], [5.238, 6.535, 22.121], [4.709, 5.72, 17.76], [6.916, 4.84, 19.484], [5.019, 7.808, 16.574], [8.513, 2.143, 18.022], [4.229, 4.727, 15.152], [1.737, 10.416, 23.588], [8.676, 1.065, 19.916], [10.493, 5.128, 21.64], [1.738, 6.231, 19.962], [10.489, 9.124, 23.219], [1.738, 6.535, 22.124], [10.485, 10.378, 21.635], [1.758, 1.002, 19.949], [8.926, 3.765, 19.227], [3.487, 10.373, 21.633], [10.489, 3.872, 23.221], [6.99, 2.398, 21.829], [1.736, 2.722, 23.645], [1.59, 9.013, 19.753], [8.725, 7.591, 18.504], [3.585, 7.851, 18.779], [6.853, 3.411, 18.012], [8.74, 7.973, 23.646], [3.362, 0.434, 17.944], [5.238, 10.414, 23.59], [7.009, 10.131, 19.57], [10.49, 7.654, 21.829], [10.437, 3.142, 14.797], [5.234, 1.886, 16.294], [8.737, 10.414, 23.594], [3.472, 9.796, 19.634], [8.74, 1.286, 22.119], [3.489, 9.122, 23.218], [10.422, 10.254, 19.5], [1.738, 7.975, 23.648], [5.377, 6.324, 19.983], [5.366, 8.926, 19.72], [6.991, 10.372, 21.634], [3.488, 7.648, 21.832], [2.299, 5.892, 17.378], [7.025, 8.672, 18.035], [4.036, 10.334, 15.11], [5.232, 2.252, 18.356], [10.488, 2.406, 21.826], [1.873, 2.029, 18.187], [10.282, 6.3, 18.058], [6.99, 7.648, 21.83], [8.736, 5.164, 23.591], [1.478, 7.561, 18.27], [8.692, 6.25, 20.059], [1.364, 9.742, 14.666], [5.239, 2.722, 23.643], [3.485, 5.121, 21.638], [10.471, 4.993, 19.577], [6.938, 0.883, 18.028], [6.986, 5.122, 21.635], [3.488, 2.399, 21.83], [5.237, 5.163, 23.593], [3.487, 3.87, 23.221], [8.74, 2.723, 23.647], [1.736, 1.287, 22.115], [1.465, 3.751, 19.204], [5.239, 7.973, 23.644], [6.989, 3.87, 23.219], [1.738, 5.165, 23.6], [5.465, 7.482, 18.304], [3.503, 3.233, 17.984], [2.359, 8.701, 16.824], [6.556, 1.168, 15.334], [0.92, 3.269, 13.423], [10.415, 1.296, 18.044], [1.887, 1.499, 16.188], [5.188, 0.952, 19.961], [5.136, 3.794, 19.779], [2.572, 10.324, 15.97], [2.687, 7.396, 14.483], [7.105, 6.301, 18.075], [8.736, 9.02, 19.927], [2.781, 2.78, 13.457], [6.803, 10.002, 15.555], [8.079, 1.969, 15.919]]}, "structure_after_r2SCAN": {"cell_angstrom": [10.5, 10.5, 29.0], "elements": "Si O Si Si Si O O O O Si O O Si O O O O O Si O O Si O O Si Si O Si O Si O O O O Si O O Si O Si O O O Si Si O Si Si Si O Si O O O Si O O O O O O O O Si O O O O O Si O O O Hf Hf Hf Hf Hf Hf O Hf O Hf O O O O O Hf Hf O O O O Hf O O O Hf O O O O O Hf O O O O Hf Hf Hf Hf O O O O O O O O Hf O Hf O O O Hf O O O O Hf O O O O Hf O Hf O O Hf O W O O W W O O O O W O O O O O O", "tags": "1111011000111011111000110010011000100100011110010011110001100100001101111212212111112121222112222111121212112122121122111121122111221122222212221111111111111111", "positions_angstrom": [[9.762, 8.461, 11.864], [10.055, 10.04, 11.641], [6.881, 8.118, 12.039], [2.128, 6.983, 9.5], [8.864, 7.868, 6.511], [10.379, 2.025, 12.343], [1.196, 5.683, 9.795], [5.533, 2.681, 6.849], [7.373, 4.471, 6.209], [2.384, 2.802, 9.064], [2.737, 9.294, 12.768], [9.384, 4.177, 10.369], [4.988, 5.968, 11.829], [10.433, 10.126, 8.74], [3.913, 9.702, 10.332], [8.996, 1.306, 9.996], [9.543, 7.74, 10.392], [3.333, 1.744, 9.848], [8.144, 7.478, 9.58], [9.747, 3.645, 5.56], [7.304, 3.575, 8.653], [9.928, 2.061, 5.94], [6.399, 6.585, 12.393], [0.422, 7.864, 12.792], [4.35, 5.27, 8.969], [6.373, 3.944, 7.359], [2.027, 7.945, 10.762], [0.784, 9.171, 7.727], [3.167, 4.187, 8.849], [3.32, 4.257, 13.974], [0.591, 4.637, 12.119], [6.188, 0.344, 5.83], [8.029, 0.079, 7.675], [1.421, 7.861, 8.413], [0.462, 4.45, 10.517], [2.064, 2.247, 7.601], [4.922, 0.519, 8.182], [6.321, 0.554, 12.279], [10.311, 8.581, 6.59], [8.949, 4.845, 6.341], [3.718, 6.763, 9.048], [1.819, 4.894, 14.273], [8.365, 8.251, 12.659], [8.444, 4.598, 9.159], [4.49, 0.611, 9.778], [1.906, 10.106, 7.044], [2.13, 1.106, 6.468], [9.344, 0.979, 11.565], [5.07, 1.144, 6.682], [5.334, 5.141, 7.7], [3.306, 8.663, 11.412], [4.244, 7.392, 11.699], [5.668, 1.007, 10.847], [7.711, 5.933, 9.639], [7.746, 10.481, 6.07], [3.649, 1.097, 5.884], [9.071, 6.394, 5.836], [5.12, 5.17, 10.407], [5.727, 1.353, 13.582], [9.815, 1.931, 7.569], [0.899, 1.515, 5.469], [6.06, 9.45, 12.502], [9.45, 4.824, 7.898], [9.256, 0.728, 8.508], [8.181, 7.773, 7.996], [7.981, 8.925, 5.63], [4.181, 4.905, 12.75], [7.9, 0.931, 12.286], [8.751, 1.072, 5.352], [1.591, 8.559, 13.691], [7.001, 8.287, 10.397], [1.121, 3.074, 9.994], [9.216, 8.748, 18.132], [5.954, 9.017, 23.398], [2.736, 6.105, 16.037], [7.704, 6.433, 22.299], [4.202, 1.182, 22.296], [2.473, 4.802, 19.458], [4.202, 6.431, 22.3], [3.596, 5.606, 17.969], [5.892, 4.732, 19.675], [4.012, 7.641, 16.746], [7.527, 2.063, 18.297], [4.024, 4.635, 15.348], [0.701, 10.312, 23.767], [7.652, 0.966, 20.116], [9.457, 5.025, 21.82], [0.742, 6.148, 20.082], [9.454, 9.02, 23.399], [0.702, 6.432, 22.303], [9.45, 10.274, 21.815], [0.775, 0.916, 20.113], [7.915, 3.692, 19.463], [2.451, 10.269, 21.812], [9.454, 3.768, 23.401], [5.954, 2.295, 22.009], [0.701, 2.618, 23.824], [0.557, 8.93, 19.893], [7.674, 7.49, 18.682], [2.52, 7.844, 18.859], [5.851, 3.306, 18.228], [7.704, 7.869, 23.826], [2.464, 0.482, 18.129], [4.202, 10.31, 23.769], [5.956, 10.03, 19.749], [9.454, 7.55, 22.008], [10.179, 3.435, 14.695], [4.483, 1.868, 16.345], [7.701, 10.311, 23.773], [2.426, 9.757, 19.788], [7.704, 1.182, 22.298], [2.454, 9.018, 23.397], [9.4, 10.127, 19.661], [0.703, 7.872, 23.827], [4.264, 6.196, 20.163], [4.302, 8.824, 19.92], [5.955, 10.268, 21.813], [2.452, 7.544, 22.011], [1.214, 5.957, 17.248], [5.955, 8.562, 18.234], [3.334, 10.253, 15.518], [4.212, 2.13, 18.464], [9.453, 2.302, 22.006], [0.872, 1.954, 18.349], [9.248, 6.206, 18.233], [5.954, 7.544, 22.01], [7.7, 5.06, 23.77], [0.458, 7.482, 18.33], [7.671, 6.161, 20.24], [0.871, 9.831, 14.469], [4.203, 2.618, 23.823], [2.449, 5.017, 21.817], [9.468, 4.935, 19.751], [5.957, 0.784, 18.199], [5.951, 5.018, 21.815], [2.452, 2.295, 22.009], [4.201, 5.059, 23.773], [2.452, 3.766, 23.4], [7.705, 2.619, 23.826], [0.7, 1.184, 22.295], [0.452, 3.669, 19.352], [4.203, 7.869, 23.823], [5.953, 3.766, 23.398], [0.703, 5.061, 23.78], [4.386, 7.391, 18.48], [2.507, 3.176, 18.127], [1.139, 8.942, 17.015], [5.871, 1.152, 15.472], [0.778, 3.332, 13.42], [9.428, 1.206, 18.237], [0.996, 1.509, 16.298], [4.188, 0.868, 20.134], [4.117, 3.647, 19.969], [1.712, 10.35, 16.056], [2.222, 7.512, 14.7], [6.026, 6.188, 18.286], [7.697, 8.925, 20.105], [2.619, 2.778, 13.545], [6.121, 9.988, 15.701], [7.33, 1.964, 16.168]]}, "run_times": ["melt and quench of 2 cells with the learned potential PET-MAD, 64 runs (160 atoms): 2,167 to 4,503 s each on 4 vCPUs (AMD EPYC, Intel Xeon).", "r²SCAN relaxation, 128 runs (160 atoms): 120 to 863 s each on 16 vCPUs (AMD EPYC, Intel Xeon).", "HSE06 single point, 4 runs (160 atoms): 440 to 1,287 s each on 16 vCPUs (AMD EPYC, Intel Xeon)."]}